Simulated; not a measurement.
{"formula": "Nb4V2Ga3N3", "space_group": "C2/c", "property": "orbital make-up of the electronic states", "method": {"name": "r²SCAN, with Löwdin's projections of the states", "program": "our DFT code", "known_error": "In our tests on 61 crystals, our DFT code and VASP agreed within 0.05 eV on a centre and 1 point on a share nine times in ten, but another choice of orbitals often changes a share by 10 to 60% of itself, and typically moves a centre by 0.1 eV, or by 0.3 for an early metal's d and 0.7 for a metal's p."}, "notes": ["Our DFT code projects the states on free atoms' orbitals, made orthogonal by Löwdin's method, and our own script averages over energy, so counts and shares are approximate.", "A shell's centre is the mean energy of the middle 80% of its filled states, over all its element's atoms, and its marks are the means around their 10% and 90% points. Its count includes its share of the bonds, so a formally empty shell has one too.", "What a shell has below the lowest energy that is counted, as in the 2s bands of N, O and F, is left out, so its count can be short.", "Energies are from the Fermi level, and states are counted down to −12 eV, or −17 for Ga 4s. A shell may have gaps between its marks, so its centre is a mean and needn't be a level. Weight in a distant band can pull a mark far out, and the centre too.", "Densities of states are of both spins, and are converged to about 5%, except beside narrow peaks and in dips. Those at the Fermi level are averaged over about 0.1 eV, so beside a steep edge they take in its tail.", "The rest of the states lies in shells that aren't named, such as most elements' outer s, or in no orbital, as between the atoms. Most metals' empty p shells aren't projected on, so their neighbours' counts and shares take in part of that weight.", "The remaining notes are on the crystal's structure and ground state.", "r²SCAN can give a metal moments that are too large, or that the real one lacks, and can choose the wrong order."], "structure": {"cell": {"a": 9.155, "b": 5.281, "c": 13.577, "beta": 102.9}, "sites": [["Nb", "8f", 0.1136, 0.0839, 0.0919], ["Nb", "8f", 0.2194, 0.0838, 0.4081], ["V", "8f", 0.0556, 0.416, 0.9162], ["Ga", "4e", 0, 0.888, 0.25], ["Ga", "8f", 0.1523, 0.431, 0.2497], ["N", "4c", 0.25, 0.25, 0], ["N", "8f", 0.0803, 0.2591, 0.5001]], "relaxed_in": "r²SCAN", "starting_structure": "a calculated one from the Open Quantum Materials Database"}, "values": {"filled_shells": {"Nb 4d": {"electrons_per_atom": 3.9, "centre_eV": -3.33, "lower_mark_eV": -7.1, "upper_mark_eV": -0.6}, "V 3d": {"electrons_per_atom": 3.8, "centre_eV": -2.36, "lower_mark_eV": -6.5, "upper_mark_eV": -0.3}, "Ga 4s": {"electrons_per_atom": 1.1, "centre_eV": -6.81, "lower_mark_eV": -9.6, "upper_mark_eV": -3.6}, "Ga 4p": {"electrons_per_atom": 2.2, "centre_eV": -3.4, "lower_mark_eV": -7.7, "upper_mark_eV": -1.4}, "N 2p": {"electrons_per_atom": 4.0, "centre_eV": -6.5, "lower_mark_eV": -7.6, "upper_mark_eV": -4.7}}, "states_at_the_fermi_level_per_eV_per_atom": 0.42, "mean_states_per_eV_per_atom_in_ranges_from_the_fermi_level": {"−1.5 to 0 eV": 0.44, "−0.3 to 0 eV": 0.48, "0 to 0.3 eV": 0.47, "0 to 1.5 eV": 0.69}, "shares_at_the_fermi_level_percent": {"Nb 4d": 46, "V 3d": 36, "Ga 4p": 7, "N 2p": 7, "Ga 4s": 2, "the rest": 2}, "states_at_the_fermi_level_per_eV_per_atom_of_its_element": {"Nb 4d": 0.57, "V 3d": 0.91, "Ga 4s": 0.034, "Ga 4p": 0.12, "N 2p": 0.11}}, "ground_state": {"method": "r²SCAN", "program": "our DFT code", "energy_above_hull_meV_per_atom": 99, "magnetic_order": "antiferromagnetic"}, "notes_on_the_results": {"notes": ["Within 1.5 eV of the Fermi level the density of states, per eV and atom and averaged over about 0.1 eV, is highest (0.96) at +1.45 eV. Within 1.5 eV of the Fermi level it is lowest (0.32) at −1.20 eV."]}, "run_times": {"this_property": ["Our DFT code, r²SCAN single point with density of states (48 atoms, 84 k-points, 520-point k-mesh for the density of states, spin-polarised): 18 min on 16 vCPUs (Intel Xeon)."]}}